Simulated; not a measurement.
{"material": "amorphous Ge₁₁Se₈₉", "nominal_atomic_percent": {"Ge": 11.0, "Se": 89.0}, "how_its_cells_were_made": "A learned potential (a NEP) cooled 6 melts of about 100 atoms (starting temperature 1200 K) at 0.7 K/ps, under 0.3 GPa, and another, PET-MAD, annealed them. VASP, in r²SCAN+rVV10 without spin, then relaxed each glass's atoms and volume at 0 K. The melts were cooled under a load, which was chosen to bring six trial glasses near their measured densities. So fast a quench leaves more disorder than a real glass has, and the composition may really crystallise or unmix.", "cell": "Number 3 of 6. One cell's values scatter about the glass's.", "atoms_in_the_cell": {"Ge": 11, "Se": 89}, "structure": {"method": "A learned potential's quench, last relaxed in r²SCAN+rVV10 by our DFT code.", "cubic_cell_side_angstrom": 14.638, "positions_angstrom": {"Ge": [[5.94, 14.37, 1.66], [13.57, 13.81, 2.7], [9.19, 0.46, 10.15], [6.28, 3.07, 0.92], [14.61, 0.79, 14.29], [0.45, 11.41, 10.99], [4.77, 6.07, 0.4], [1.62, 0.55, 11.18], [10.87, 6.47, 11.1], [7.05, 13.23, 8.35], [11.55, 10.24, 11.43]], "Se": [[7.14, 14.46, 14.26], [5.36, 11.9, 14.02], [9.81, 5.03, 1.24], [13.1, 2.32, 7.14], [6.32, 11.18, 7.37], [7.53, 8.68, 9.84], [2.94, 9.63, 4.26], [7.29, 9.27, 4.21], [14.24, 4.33, 14.51], [8.81, 6.35, 12.29], [3.57, 0.35, 5.43], [1.62, 4.87, 13.29], [8.5, 11.16, 4.9], [9.03, 7.76, 3.67], [14.25, 1.48, 12.06], [10.53, 14.47, 8.28], [7.34, 14.43, 3.59], [2.23, 11.83, 4.5], [12.42, 8.1, 11.97], [1.95, 4.06, 9.7], [12.02, 8.5, 8.41], [11.93, 10.89, 3.99], [7.83, 2.35, 9.67], [1.93, 10.4, 12.54], [6.75, 8.59, 13.58], [12.15, 4.03, 3.9], [0.74, 2.64, 0.98], [4.53, 6.31, 8.31], [1.87, 8.47, 9.25], [10.39, 3.09, 12.64], [1.12, 0.11, 3.16], [8.75, 12.62, 3.07], [0.46, 10.4, 14.45], [4.12, 4.91, 10.14], [9.7, 3.41, 6.7], [6.61, 4.51, 2.8], [4.36, 12.97, 4.43], [4.59, 10.63, 8.84], [11.94, 8.13, 1.48], [7.95, 13.07, 10.54], [6.77, 10.34, 0.46], [11.37, 3.35, 1.84], [5.29, 1.17, 6.75], [13.87, 11.4, 2.76], [13.07, 11.98, 12.09], [5.46, 4.24, 13.68], [2.82, 5.43, 1.69], [9.61, 10.85, 12.66], [4.49, 7.86, 13.49], [10.71, 0.88, 11.97], [5.32, 5.04, 6.49], [5.8, 9.95, 10.78], [12.53, 11.25, 6.21], [3.15, 0.31, 12.99], [2.4, 1.76, 9.31], [13.76, 6.9, 5.22], [0.26, 5.67, 6.89], [0.28, 10.15, 8.95], [5.21, 0.03, 8.79], [13.42, 13.49, 6.07], [1.31, 7.01, 12.54], [0.64, 2.18, 4.17], [9.91, 7.06, 5.68], [7.3, 6.42, 10.48], [9.74, 3.57, 9.04], [10.19, 9.72, 1.49], [13.96, 5.52, 3.36], [12.09, 14.48, 4.44], [12.62, 14.53, 0.61], [3.34, 9.28, 1.96], [4.49, 12.52, 1.55], [4.64, 1.68, 1.9], [3.42, 4.38, 5.29], [11.18, 6.5, 14.63], [1.36, 13.26, 9.82], [3.06, 6.24, 3.88], [8.69, 14.17, 6.84], [10.36, 6.91, 8.8], [0.68, 6.7, 10.19], [8.23, 1.84, 0.35], [8.41, 5.24, 6.09], [12.11, 4.45, 11.58], [0.63, 1.72, 6.5], [1.57, 13.68, 14.19], [11.03, 10.5, 9.11], [1.31, 8.55, 0.97], [6.65, 6.6, 1.74], [13.39, 4.45, 8.18], [10.72, 11.43, 14.64]]}}, "density": {"method": "The volume that VASP's r²SCAN+rVV10 gave after the learned potential's quench.", "known_error": "It was about 4% under the measured density in 32 chalcogenide glasses and films.", "g_per_cm3": 4.14}, "thermal_conductivity": {"method": "Calculated by the harmonic theory of Allen and Feldman, in r²SCAN+rVV10 without spin, by our plane-wave PAW DFT code. That relaxed the cell's atoms again at its volume, to 0.003 eV/Å, and found its force constants by perturbation theory, at 300 eV and Γ. They were interpolated to 4×4×4 wavevectors, with the long-ranged forces of the Born charges. A mode's diffusivity sums its couplings to the others by the heat flux, and we gave that sum's delta function a Gaussian's standard deviation of 0.36 meV, which is four spacings of the lower half of the modes. The modes have Bose–Einstein statistics, and the structure is frozen at every temperature. Anharmonicity, the long free paths of sound waves, any electrons' heat and a film's interfaces are left out.", "known_error": "It usually reads low, and it failed its check on changes. For about 35 chalcogenide glasses and films at room temperature, it gave a median of about 0.75 of the measured value, and 0.6 to 1.15 for eight in ten. Most bulk selenides read about 0.7, as did Ge₂Sb₂Te₅, the best-measured film, while one laboratory's films and two Te-rich glasses mostly read high. It followed the changes among bulk Ge–Ga–Se glasses, but among like tellurides it did worse than assuming none. Other temperatures are unchecked, and many such glasses soften or crystallise below 600 K.", "at_300_k_w_per_m_k": 0.133, "along_x_y_and_z_at_300_k_w_per_m_k": [0.0988, 0.172, 0.129], "by_temperature_w_per_m_k": {"100 K": 0.123, "150 K": 0.129, "200 K": 0.131, "250 K": 0.133, "300 K": 0.133, "400 K": 0.134, "500 K": 0.135, "600 K": 0.135}}, "dielectric_response": {"method": "Perturbation theory in r²SCAN+rVV10 by our DFT code, on one shifted k-point, with the ions' part from the harmonic modes at Γ. One soft mode can dominate that part in a cell.", "known_error": "These weren't checked against measurements, and defect levels in a quenched cell's gap can inflate them. In 99 chalcogenide cells the electronic constant was a median 6% above that of a method in VASP, and the static one 9%.", "electronic_dielectric_constant": 6.66, "static_dielectric_constant": 8.1, "mean_born_charges_e": {"Ge": 2.35, "Se": -0.29}}, "run_times": ["r²SCAN+rVV10 relaxation, perturbation theory with a field and Allen–Feldman sums in our DFT code (100 atoms): 1,187 s on 16 vCPUs (AMD EPYC)."]}